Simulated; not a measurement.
{"material": "amorphous SiO₂/largely crystalline HfO₂ with an oxide layer of 50% In and 50% Zr", "family": "dipole layers between amorphous silica and largely crystalline hafnia", "design": {"dopant": "Zr", "codopant": "In", "share": 50}, "added_cations_1e14_per_cm2": {"In": 3.63, "Zr": 3.63}, "method": "Learned potentials made this structure. NEP89 quenched the two films, and PET-MAD relaxed them, and then, with every mass set to 25 u, melted the middle of the stack at 5000 K, held it at 3200 K for 4.5 ps, cooled it to 1400 K in 9 ps and then to 100 K, and relaxed it. r²SCAN at 500 eV (PAW, Γ point, dipole correction) then relaxed it for up to 12 steps, towards 0.12 eV/Å. Atoms tagged 0 stayed where the potentials put them, and those tagged 2 moved as one body. The undoped stacks' and crystalline oxides' values were calculated beforehand in the DFT code, with the same PAW files. A threshold shift is the vacuum step of a blank, which is the same stack with a layer of HfO₂, less this stack's.", "check_against_measurements": "This method missed its check: for six elements, differences between mean shifts were 0.32 V off, where 0.25 was allowed and predicting no change gives 0.44. That supports a large change's direction, and not its size. The other quantities are unchecked. No measured shift was compared for In. No measured shift was compared for Zr.", "limits": "There is no silicon channel, gate metal or fixed charge, and the layer was put at the interface by hand. The potentials have no explicit long-range electrostatics. PET-MAD's energies favour large dipoles more than r²SCAN's do, so it probably exaggerates differences between layers. The slab's free faces can set its gap. The melt's height is fixed by an assumed volume for each oxide, which the added thickness mostly repeats.", "note": "This is one small glass. Its step scatters from glass to glass by 0.6 to 1.2 V, depending on the layer, so only the mean of many is a prediction. A state's shares are as the DFT code divides it among the atoms, and another division would give other shares.", "zero_of_the_shifts": "The blank only adds HfO₂ to HfO₂, which should shift nothing, yet its vacuum step lies 0.26 ± 0.05 V from that of the stack with no layer, for an unknown cause. So the zero of these shifts is unsure by about that much, and those from the blank were mostly more negative than the measured ones. This layer's mean shift is negative from the blank and positive from the stack with no layer, so the calculation doesn't show which way it moves a threshold.", "threshold_shift_of_all_cells_V": {"mean": -0.121, "standard_error": 0.066, "cells": 128, "mean_from_the_stack_with_no_layer": 0.144}, "r2SCAN": {"vacuum_step_hafnia_less_silica_eV": -2.094, "slab_gap_eV": 0.532, "highest_filled_state_shares": {"Si": 0.06, "O": 0.94, "Hf": 0.0, "In": 0.0, "Zr": 0.0}, "lowest_empty_state_shares": {"Si": 0.03, "O": 0.51, "Hf": 0.02, "In": 0.37, "Zr": 0.07}, "threshold_shift_V": 0.698, "largest_force_left_eV_per_angstrom": 0.079, "dopants": {"In": {"effective_coordination_number": 4.61, "oxygen_bond_angstrom": 2.137, "share_of_its_oxygens_on_Si": 0.5, "share_of_its_oxygens_on_Hf": 0.44}, "Zr": {"effective_coordination_number": 5.37, "oxygen_bond_angstrom": 2.097, "share_of_its_oxygens_on_Si": 0.35, "share_of_its_oxygens_on_Hf": 0.65}}, "Si_O_Si_bridges": 42, "oxygens_on_one_Si": 12, "O_O_bonds": 0}, "structure_from_the_learned_potentials": {"cell_angstrom": [10.5, 10.5, 29.0], "elements": "Si O O Si O O O O O O O O O O Si O O O O Si O Si O Si O O O Si O O Si O Si Si O O O O O Si O O Si Si Si Si Si O O O O O O Si Si O O O Si Si Si Si O O O O O O Si Si O O O O Hf O O Hf Hf O O Hf O O O O O Hf Hf O O Hf Hf O O Hf O O O O O Hf O O O Hf Hf Hf O O Hf O O O Hf O O O O O O O O Hf O Hf Hf Hf Hf O O O O O O O O Hf Hf Hf Hf O O O O O O O O O O O In Zr O Zr In Zr O In In Zr O O O O", "tags": "1001111100110100100000001010110110011001000101000001100100111100111110012212212222211111122211212111212122211212122211221122112121112212122211111111111111111111111111", "positions_angstrom": [[5.713, 5.395, 9.899], [6.033, 1.217, 6.298], [3.886, 8.082, 8.613], [4.477, 3.997, 12.359], [9.71, 9.914, 12.692], [9.912, 7.547, 11.353], [0.045, 0.719, 9.287], [7.087, 4.624, 10.279], [4.447, 2.524, 8.024], [1.002, 2.716, 5.261], [3.137, 3.056, 12.355], [7.776, 2.232, 11.419], [8.086, 0.843, 7.983], [1.521, 7.71, 9.784], [3.244, 1.565, 8.554], [6.092, 9.52, 7.83], [1.357, 5.698, 11.646], [9.304, 9.105, 8.032], [6.905, 5.936, 6.026], [1.547, 9.244, 5.864], [5.449, 5.414, 8.276], [9.769, 4.477, 8.493], [0.288, 3.91, 7.393], [2.596, 6.413, 5.988], [5.987, 0.562, 12.498], [10.462, 9.365, 5.585], [8.528, 9.832, 10.277], [6.982, 0.121, 7.0], [4.275, 4.963, 13.633], [4.612, 4.635, 10.864], [2.14, 1.703, 5.876], [9.176, 4.398, 11.875], [6.154, 7.536, 12.028], [4.805, 9.402, 8.801], [7.857, 9.764, 5.931], [9.125, 3.326, 9.416], [6.465, 6.355, 13.126], [8.753, 5.523, 7.803], [1.642, 5.239, 5.389], [2.54, 1.679, 11.629], [5.622, 3.816, 6.125], [9.032, 7.354, 5.969], [8.516, 5.862, 6.239], [6.857, 1.899, 12.721], [4.952, 2.414, 6.473], [9.033, 9.024, 11.546], [9.152, 8.893, 6.397], [4.192, 6.049, 5.968], [2.104, 0.169, 5.323], [2.278, 7.878, 5.282], [9.487, 4.816, 5.378], [2.803, 1.922, 10.062], [4.254, 9.456, 16.277], [5.515, 5.344, 6.641], [2.284, 7.912, 8.365], [5.217, 9.762, 10.328], [2.138, 6.531, 7.542], [2.01, 1.713, 7.512], [9.218, 10.5, 8.901], [3.65, 7.966, 16.148], [0.593, 6.622, 10.552], [8.259, 3.624, 10.738], [3.814, 0.082, 8.392], [1.738, 9.137, 7.468], [0.0, 5.523, 9.532], [7.813, 1.743, 14.052], [5.846, 6.902, 10.555], [3.396, 0.337, 12.065], [4.853, 10.096, 11.861], [0.465, 4.179, 5.803], [3.65, 2.209, 5.526], [5.033, 8.609, 12.542], [7.282, 10.097, 23.673], [2.034, 3.086, 23.69], [7.431, 8.396, 19.563], [2.034, 10.09, 23.678], [4.477, 6.583, 23.739], [2.261, 8.27, 19.539], [5.906, 3.086, 22.199], [9.721, 3.09, 23.736], [7.281, 3.093, 23.666], [0.661, 10.091, 22.206], [9.723, 6.593, 23.73], [0.839, 1.322, 18.146], [10.442, 5.525, 13.869], [0.981, 10.078, 20.056], [3.427, 3.061, 19.902], [10.091, 3.022, 18.403], [7.564, 4.905, 19.579], [2.034, 6.593, 23.689], [4.478, 3.081, 23.734], [0.663, 3.092, 22.215], [2.278, 4.785, 19.616], [8.669, 3.104, 19.799], [10.047, 4.841, 21.921], [5.011, 10.281, 17.932], [2.07, 8.338, 21.727], [0.742, 8.39, 18.118], [3.454, 9.91, 19.304], [5.913, 3.377, 15.907], [7.318, 8.34, 21.722], [10.18, 6.518, 18.357], [10.045, 8.342, 21.915], [3.206, 7.611, 17.699], [2.073, 4.843, 21.734], [8.576, 8.341, 23.304], [3.326, 1.333, 23.312], [7.525, 1.316, 19.654], [6.182, 6.594, 20.081], [7.32, 4.848, 21.717], [2.338, 1.289, 19.536], [4.477, 10.083, 23.737], [8.655, 6.696, 19.708], [9.723, 10.091, 23.729], [8.573, 1.341, 23.301], [7.317, 1.342, 21.715], [1.015, 1.868, 12.175], [9.183, 2.896, 16.404], [10.046, 1.344, 21.917], [4.79, 1.334, 21.915], [0.928, 6.543, 20.009], [0.856, 4.689, 18.145], [4.795, 4.837, 21.924], [3.326, 8.333, 23.312], [6.155, 3.116, 20.057], [4.858, 6.511, 18.448], [8.573, 4.841, 23.304], [10.118, 10.116, 18.45], [5.908, 10.087, 22.204], [0.917, 3.038, 20.071], [6.166, 10.213, 19.915], [3.747, 1.481, 17.961], [2.07, 1.346, 21.727], [4.794, 8.335, 21.921], [8.732, 10.041, 19.926], [7.283, 6.592, 23.683], [8.765, 1.176, 18.015], [0.664, 6.592, 22.212], [5.912, 6.587, 22.209], [3.329, 4.834, 23.317], [9.641, 4.697, 15.588], [5.902, 8.334, 18.19], [6.177, 4.929, 18.124], [3.463, 6.583, 19.931], [6.257, 1.607, 18.001], [8.91, 4.884, 17.924], [2.457, 7.866, 15.082], [0.084, 3.088, 14.32], [10.424, 6.414, 16.354], [8.701, 8.54, 17.805], [7.65, 8.233, 12.068], [5.828, 3.17, 12.826], [8.147, 9.123, 15.842], [7.373, 1.966, 16.207], [7.858, 5.132, 14.9], [4.845, 3.184, 18.429], [0.48, 8.137, 15.296], [0.62, 4.07, 12.59], [4.847, 6.744, 15.998], [8.635, 6.362, 13.118], [10.072, 1.053, 13.895], [5.756, 5.195, 14.948], [6.776, 0.022, 16.167], [9.01, 7.863, 14.533], [3.654, 4.807, 18.053], [10.116, 10.139, 15.656]]}, "structure_after_r2SCAN": {"cell_angstrom": [10.5, 10.5, 29.0], "elements": "Si O O Si O O O O O O O O O O Si O O O O Si O Si O Si O O O Si O O Si O Si Si O O O O O Si O O Si Si Si Si Si O O O O O O Si Si O O O Si Si Si Si O O O O O O Si Si O O O O Hf O O Hf Hf O O Hf O O O O O Hf Hf O O Hf Hf O O Hf O O O O O Hf O O O Hf Hf Hf O O Hf O O O Hf O O O O O O O O Hf O Hf Hf Hf Hf O O O O O O O O Hf Hf Hf Hf O O O O O O O O O O O In Zr O Zr In Zr O In In Zr O O O O", "tags": "1001111100110100100000001010110110011001000101000001100100111100111110012212212222211111122211212111212122211212122211221122112121112212122211111111111111111111111111", "positions_angstrom": [[5.652, 5.346, 9.888], [6.033, 1.217, 6.298], [3.886, 8.082, 8.613], [4.41, 3.89, 12.29], [9.699, 9.748, 12.643], [9.86, 7.437, 11.276], [-0.004, 0.737, 9.374], [7.053, 4.634, 10.294], [4.447, 2.524, 8.024], [1.002, 2.716, 5.261], [3.034, 2.987, 12.313], [7.618, 2.124, 11.169], [8.086, 0.843, 7.983], [1.502, 7.706, 9.771], [3.244, 1.565, 8.554], [6.092, 9.52, 7.83], [1.447, 5.673, 11.58], [9.304, 9.105, 8.032], [6.905, 5.936, 6.026], [1.547, 9.244, 5.864], [5.449, 5.414, 8.276], [9.769, 4.477, 8.493], [0.288, 3.91, 7.393], [2.596, 6.413, 5.988], [5.963, 0.441, 12.479], [10.462, 9.365, 5.585], [8.463, 9.774, 10.242], [6.982, 0.121, 7.0], [4.25, 4.832, 13.582], [4.55, 4.529, 10.799], [2.14, 1.703, 5.876], [9.135, 4.213, 11.766], [6.071, 7.464, 11.982], [4.805, 9.402, 8.801], [7.857, 9.764, 5.931], [9.04, 3.294, 9.285], [6.393, 6.251, 13.031], [8.753, 5.523, 7.803], [1.642, 5.239, 5.389], [2.499, 1.566, 11.591], [5.622, 3.816, 6.125], [9.032, 7.354, 5.969], [8.516, 5.862, 6.239], [6.812, 1.797, 12.53], [4.952, 2.414, 6.473], [8.975, 8.917, 11.468], [9.152, 8.893, 6.397], [4.192, 6.049, 5.968], [2.104, 0.169, 5.323], [2.278, 7.878, 5.282], [9.487, 4.816, 5.378], [2.812, 1.898, 10.058], [4.187, 9.398, 15.824], [5.515, 5.344, 6.641], [2.284, 7.912, 8.365], [5.207, 9.703, 10.334], [2.138, 6.531, 7.542], [2.01, 1.713, 7.512], [9.219, 10.504, 8.918], [3.584, 7.906, 15.71], [0.621, 6.586, 10.529], [8.182, 3.53, 10.608], [3.814, 0.082, 8.392], [1.738, 9.137, 7.468], [0.02, 5.436, 9.568], [7.87, 1.674, 13.779], [5.705, 6.85, 10.526], [3.361, 0.25, 12.05], [4.808, 10.001, 11.857], [0.465, 4.179, 5.803], [3.65, 2.209, 5.526], [4.964, 8.523, 12.547], [7.237, 9.994, 23.205], [1.989, 2.982, 23.222], [7.39, 8.277, 19.122], [1.99, 9.987, 23.21], [4.433, 6.479, 23.271], [2.214, 8.186, 19.094], [5.862, 2.983, 21.731], [9.677, 2.986, 23.268], [7.237, 2.99, 23.198], [0.617, 9.988, 21.738], [9.678, 6.49, 23.262], [0.787, 1.223, 17.693], [10.418, 5.442, 13.601], [0.936, 9.991, 19.589], [3.372, 2.963, 19.391], [10.061, 2.912, 18.001], [7.475, 4.798, 19.093], [1.989, 6.49, 23.221], [4.433, 2.977, 23.266], [0.619, 2.989, 21.747], [2.241, 4.686, 19.136], [8.593, 2.975, 19.339], [10.002, 4.737, 21.453], [4.953, 10.173, 17.488], [2.025, 8.235, 21.259], [0.702, 8.288, 17.703], [3.413, 9.827, 18.877], [5.813, 3.144, 15.675], [7.274, 8.237, 21.254], [10.096, 6.468, 17.963], [10.0, 8.239, 21.447], [3.138, 7.576, 17.267], [2.028, 4.74, 21.266], [8.532, 8.238, 22.836], [3.281, 1.23, 22.844], [7.488, 1.167, 19.214], [6.107, 6.465, 19.606], [7.275, 4.745, 21.25], [2.298, 1.188, 19.067], [4.432, 9.98, 23.269], [8.583, 6.569, 19.331], [9.678, 9.988, 23.262], [8.528, 1.238, 22.833], [7.272, 1.238, 21.247], [0.967, 1.712, 12.095], [9.162, 2.764, 16.057], [10.001, 1.241, 21.449], [4.746, 1.231, 21.447], [0.879, 6.432, 19.559], [0.802, 4.55, 17.678], [4.751, 4.734, 21.456], [3.281, 8.229, 22.844], [6.081, 3.096, 19.549], [4.79, 6.445, 17.974], [8.529, 4.737, 22.836], [10.087, 10.001, 17.934], [5.863, 9.983, 21.736], [0.877, 2.929, 19.631], [6.12, 10.08, 19.504], [3.684, 1.373, 17.481], [2.025, 1.242, 21.259], [4.749, 8.231, 21.453], [8.693, 9.918, 19.448], [7.239, 6.489, 23.215], [8.678, 1.015, 17.554], [0.62, 6.488, 21.744], [5.868, 6.484, 21.741], [3.284, 4.731, 22.849], [9.673, 4.583, 15.316], [5.87, 8.252, 17.742], [6.154, 4.924, 17.522], [3.402, 6.484, 19.47], [6.189, 1.438, 17.629], [8.869, 4.797, 17.516], [2.395, 7.794, 14.645], [0.178, 3.034, 14.142], [10.44, 6.333, 16.001], [8.668, 8.324, 17.405], [7.568, 8.138, 11.947], [5.758, 3.034, 12.698], [8.065, 8.964, 15.469], [7.37, 1.805, 15.878], [7.842, 4.912, 14.636], [4.796, 3.073, 17.887], [0.409, 7.993, 14.839], [0.659, 3.993, 12.396], [4.798, 6.712, 15.659], [8.541, 6.143, 12.854], [10.104, 0.984, 13.707], [5.769, 5.05, 14.847], [6.724, -0.115, 15.772], [8.918, 7.649, 14.254], [3.616, 4.727, 17.578], [10.062, 9.984, 15.462]]}, "run_times": ["melt and quench of 2 cells with the learned potential PET-MAD, 64 runs (166 atoms): 2,356 to 4,833 s each on 4 vCPUs (AMD EPYC, Intel Xeon).", "r²SCAN relaxation, 128 runs (166 atoms): 92 to 1,070 s each on 16 vCPUs (AMD EPYC, Intel Xeon).", "HSE06 single point, 4 runs (166 atoms): 469 to 972 s each on 16 vCPUs (AMD EPYC, Intel Xeon)."]}